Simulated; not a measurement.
{"formula": "Sr6SnO8", "space_group": "Fm-3m", "property": "point defect", "of": {"defect": "Sr vacancy"}, "method": {"name": "HSE06 supercell at one k-point, with the atoms held where r²SCAN left them after a search in PBEsol, and corrected for its size", "program": "VASP 6.6.1, with our DFT code for the band gap and the permittivities, and pydefect 0.10.1 for the correction", "known_error": "This sort of defect wasn't checked systematically, but donors' levels deeper than 0.1 eV were 0.3 eV from measured ones on average, and anion vacancies' 0.5 eV; it binds localised holes less deeply than our study in r²SCAN, by up to 2 eV in the widest gaps."}, "notes": ["VASP then ran HSE06 on six of the defect's structures and on the perfect cell, with the atoms held. Those are the states that were stable in r²SCAN or might become so, and the hybrid hasn't tested any other charge. The valence-band top is the perfect cell's highest level, moved by r²SCAN's step from its k-point to the true top, and the gap of 4.0 eV is HSE06's by our DFT code. These values leave out spin–orbit coupling, which hardly changes the ground state's gap.", "At a charge of 0 or above, the vacancy's holes can bond the anions around it in many ways. So further starting structures brought those anions together, or moved one towards the empty site. The most promising new structures, if any, were also relaxed in r²SCAN, and count where it finds them clearly lower. A still lower one isn't ruled out.", "Only the nearest neighbours are listed, so longer bonds may be left out.", "The remaining notes are on the crystal's structure and ground state.", "The gap in r²SCAN is typically 20 to 30% too narrow, by our tests."], "caution": "Some of these results are doubtful; see the notes after them.", "values": {"host_band_gap_eV": 3.97, "stable_charges": null, "transition_levels": [{"charges": "+2/0", "above_valence_band_eV": null, "below_conduction_band_eV": null}, {"charges": "0/-1", "above_valence_band_eV": null, "below_conduction_band_eV": null}, {"charges": "-1/-2", "above_valence_band_eV": 1.15, "below_conduction_band_eV": 2.82}]}, "structure": {"cell": {"a": 10.135}, "sites": [["Sr", "24d", 0, 0.25, 0.25], ["Sn", "4a", 0, 0, 0], ["O", "8c", 0.25, 0.25, 0.25], ["O", "24e", 0.2105, 0, 0]], "relaxed_in": "r²SCAN", "starting_structure": "a calculated one, made by putting other elements into a structure from the Materials Project or the Crystallography Open Database and relaxing it with the learned potential PET-OMat"}, "ground_state": {"method": "r²SCAN", "program": "our DFT code", "energy_above_hull_meV_per_atom": 31, "magnetic_order": "none"}, "notes_on_the_results": {"notes": ["Charges from +2 to −2 were calculated, in a supercell of 60 atoms whose images lie 10.1 Å apart. There, at one mean-value k-point, away from Γ, VASP relaxed 30 defect structures with PBEsol, and then, with r²SCAN, the best at each charge that the defect held. A relaxation stops, often at its first step in the second functional, once it is predicted to gain under 4 meV more in the first or 8 meV in the second, and that gain is counted. One that runs out of steps may have up to 50 meV left. The size correction (after Kumagai and Oba) uses a static permittivity of 12.1.", "The study in r²SCAN has these doubts. The closed shell at a charge of 0 came out unstable beside a stable open one, from whose structure it wasn't started. So a lower form or spin of it may have been missed, and its energy and levels aren't settled. With the Fermi level at the valence-band top, Sn on Sr's site and a distant vacancy of Sn together cost 1.5 eV less, so there this vacancy may turn into such a pair. By this method a hole also traps itself in the perfect crystal, by 0.61 eV, so no more than the rest of its depth binds it to the defect. The hybrid ran only on its structures, so a level beside a charge of 0 isn't settled here either.", "A hybrid can put a charge's structures and spins in another order than r²SCAN does, and tends to favour bonds between anions. So any other one that r²SCAN had relaxed was to be repeated too, if by r²SCAN's differences of energy it would come within 0.2 eV of being stable in HSE06, or within 0.8 eV where it has more such bonds than r²SCAN's choice. That added one run, at a charge of +2. For the charge of +2, a state with one more such bond and no unpaired electron lies 0.26 eV below the first one that HSE06 ran, and takes its place. r²SCAN had put it 0.13 eV above its own choice.", "As the Fermi level rises through the gap, the defect's charge seems to go from +2 to 0, then −1, then −2. A charge between +2 and 0 may be stable too. (0/−1) isn't settled, and came out 0.84 eV above the valence-band top and 3.12 eV below the conduction-band bottom. (−1/−2) lies 1.15 eV above the valence-band top and 2.82 eV below the conduction-band bottom.", "At a charge of −2, its 6 nearest O (at first 2.53 to 2.57 Å away) move about 0.15 Å outwards. At a charge of −1, with one unpaired electron and 76% of the atoms' spin on one O, its 6 nearest O (at first 2.53 to 2.57 Å away) move about 0.15 Å outwards. At a charge of 0, its 6 nearest O (at first 2.53 to 2.57 Å away) move by up to 0.2 Å outwards and 0.6 Å inwards, and two O have formed a bond of 1.56 Å. At a charge of +2, one O atom nearby moves 2.0 Å towards the site, and then has 2 O at 1.47 to 1.52 Å.", "At a charge of +1, HSE06 leaves a force of 1.6 eV/Å, net of any in the perfect cell, on an atom of a localised state that misses being stable by 0.02 eV, so that state might gain up to some tenths of an eV by relaxing. With self-interaction taken out, the study in r²SCAN traps a hole 1.66 eV from the valence-band top, at a charge of −1. Methods can differ by half an eV or more on such a carrier, even on one structure.", "HSE06 often makes so wide a gap too narrow, by a few tenths of an eV or, in the widest, by over 2 eV, so levels may lie further from one edge or both than is given, and one just inside the true gap may be missed.", "At one or more charges, the potentials at the distant atoms, on which the correction for the supercell's size is aligned, disagree among themselves. So that correction is unusually uncertain there, and the values that it's likeliest to spoil aren't given."]}, "run_times": {"this_property": ["Our DFT code, r²SCAN single point (15 atoms, 4×4×4 k-mesh): 11 s on 4 vCPUs (Intel Xeon 6975P-C).", "Our DFT code, HSE06 single point (15 atoms, 4×4×4 k-mesh): 19 s on 16 vCPUs (Intel Xeon 6975P-C).", "Our DFT code, r²SCAN single point with band energies (15 atoms, 4×4×4 k-mesh, bands at 4 k-points): 7 s on 4 vCPUs (Intel Xeon Platinum 8488C).", "Our DFT code, r²SCAN DFPT Γ-point phonons, permittivity and Born charges with their ground state (15 atoms, 4×4×4 k-mesh, further k-points of its own for the field's response): 35 s on 16 vCPUs (AMD EPYC).", "pydefect, finite-size charge corrections, 42 runs: 2 to 4 s each on 4 vCPUs, summing to 1.9 min.", "Its runs, timed or not, include those on the perfect crystal, and the semilocal search for the defect's structures."]}}